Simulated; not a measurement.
{"series": "H that leaves one passivated site, to end on a nearby anion (at H79, a dangling bond on N, backed by two Si) in a stack of SiO₂ on Si₃N₄, by the charge", "what_changes": "the charge", "about": "These values are gathered from the members' own records, and the series may have further members that aren't given here. A pair of members is compared in the methods that have both. The methods disagree on it if two put it in opposite orders, each by more than any stated margin, and it's otherwise too close to tell if one is within that margin. Signs are counted likewise. A percentage is null where the mean size is within the margin. Agreement between methods doesn't show that they're right.", "quantities": [{"quantity": "the reverse barrier, in eV", "methods_and_checks": [{"for": ["no added charge"], "about": "Plane-wave PAW DFT, with waves that fade out about a cutoff of 510 eV and end at 561, the one k-point (¼, ¼, ¼) and 0.01 eV of Gaussian smearing. A learned potential proposed each route, and r²SCAN and HSE06 each relaxed its ends and its elastic band, unless a member's note says otherwise. The other hybrids are single points on HSE06's path, and the other functionals on r²SCAN's. Each member has its own lowest route, so the partner atoms can differ, as well as what the series changes. A route has a start and an end. Each is this route's own local minimum, with the reactants or the products side by side, and their lowest form can lie well under it. Against 10 measured activation energies of H₂'s reaction with dangling bonds and of the H's loss, with zero-point terms, HSE06 was 0.35 eV off on average (16% of their size). That missed our marks, but beat predicting no change between like cases. The others' mean misses were: HISS 0.36 eV (17%), r²SCAN 0.39 eV (18%). At the Si and Ge of a channel, its barriers counted from H₂ in the gas were on average 0.33 eV too low (21%), and its energies to free an H atom 0.48 eV too high (18%). Some of the measured barriers count from H₂ dissolved in the oxide, which could move that first error by 0.1 eV (6%) either way. Those are all in Si, SiGe, SiC or SiO₂, and no other material's, passivant's or step's energy was checked."}, {"for": ["+1"], "about": "Plane-wave PAW DFT, with waves that fade out about a cutoff of 510 eV and end at 561, the one k-point (¼, ¼, ¼) and 0.01 eV of Gaussian smearing. A learned potential proposed each route, and r²SCAN and HSE06 each relaxed its ends and its elastic band, unless a member's note says otherwise. The other hybrids are single points on HSE06's path, and the other functionals on r²SCAN's. Each member has its own lowest route, so the partner atoms can differ, as well as what the series changes. A route has a start and an end. Each is this route's own local minimum, with the reactants or the products side by side, and their lowest form can lie well under it. Against 10 measured activation energies of H₂'s reaction with dangling bonds and of the H's loss, with zero-point terms, HSE06 was 0.35 eV off on average (16% of their size). That missed our marks, but beat predicting no change between like cases. The others' mean misses were: HISS 0.36 eV (17%), r²SCAN 0.39 eV (18%). At the Si and Ge of a channel, its barriers counted from H₂ in the gas were on average 0.33 eV too low (21%), and its energies to free an H atom 0.48 eV too high (18%). Some of the measured barriers count from H₂ dissolved in the oxide, which could move that first error by 0.1 eV (6%) either way. Those are all in Si, SiGe, SiC or SiO₂, and no other material's, passivant's or step's energy was checked. For SiO₂ on Si₃N₄, the HSE06 barrier for holes from amorphous Si₃N₄ into amorphous SiO₂, as a mean over its interfaces, is 0.28 eV (11%) under one laboratory's measurement. At the nitride's K centre (a dangling bond on Si with three N behind it), HSE06 had the neutral's spin on that Si, as measured, at 6 of 6 sites, and the measured negative U at 2 of 6 sites (with no value at 1). The mean of its two levels was 1.22 eV too low (27% of the gap). This is no independent check. "}], "members": [{"member": "no added charge", "note": "It breaks N78–H265. It forms N21–H265.", "HSE06": 0.37, "HISS": 0.44, "r²SCAN": 0.37, "RPBE": 0.32}, {"member": "+1", "note": "It breaks N78–H265. It forms N21–H265. In HSE06 an atom over 5 Å away moves by over 0.4 Å between the ends, so the energies may include a change in the stack itself. In r²SCAN another route's end, with the products placed otherwise, lies 0.11 eV under this one's, so the barrier from there is that much higher.", "HSE06": 0.74, "r²SCAN": 0.58}], "agreement": {"margin": 0.05, "all methods": {"on_each_member's_sign": {"agree": 2, "disagree": 0}, "on_each_pair's_order": {"agree": 1, "disagree": 0}}, "r²SCAN against HSE06": {"on_each_member's_sign": {"agree": 2, "disagree": 0}, "on_each_pair's_order": {"agree": 1, "disagree": 0}, "mean_difference": -0.08, "mean_absolute_difference_as_percent_of_the_mean_size": 14.4, "mean_absolute_difference_in_changes_between_members_as_percent_of_their_mean_size": 43.2}}}, {"quantity": "the top's height over the separated reactants, with the site neutral, any molecule in the gas and any carrier at the band edge of amorphous Si₃N₄, in eV", "methods_and_checks": [{"for": ["no added charge"], "about": "Plane-wave PAW DFT, with waves that fade out about a cutoff of 510 eV and end at 561, the one k-point (¼, ¼, ¼) and 0.01 eV of Gaussian smearing. A learned potential proposed each route, and r²SCAN and HSE06 each relaxed its ends and its elastic band, unless a member's note says otherwise. The other hybrids are single points on HSE06's path, and the other functionals on r²SCAN's. Each member has its own lowest route, so the partner atoms can differ, as well as what the series changes. A route has a start and an end. Each is this route's own local minimum, with the reactants or the products side by side, and their lowest form can lie well under it. Against 10 measured activation energies of H₂'s reaction with dangling bonds and of the H's loss, with zero-point terms, HSE06 was 0.35 eV off on average (16% of their size). That missed our marks, but beat predicting no change between like cases. The others' mean misses were: HISS 0.36 eV (17%), r²SCAN 0.39 eV (18%). At the Si and Ge of a channel, its barriers counted from H₂ in the gas were on average 0.33 eV too low (21%), and its energies to free an H atom 0.48 eV too high (18%). Some of the measured barriers count from H₂ dissolved in the oxide, which could move that first error by 0.1 eV (6%) either way. Those are all in Si, SiGe, SiC or SiO₂, and no other material's, passivant's or step's energy was checked."}, {"for": ["+1"], "about": "Plane-wave PAW DFT, with waves that fade out about a cutoff of 510 eV and end at 561, the one k-point (¼, ¼, ¼) and 0.01 eV of Gaussian smearing. A learned potential proposed each route, and r²SCAN and HSE06 each relaxed its ends and its elastic band, unless a member's note says otherwise. The other hybrids are single points on HSE06's path, and the other functionals on r²SCAN's. Each member has its own lowest route, so the partner atoms can differ, as well as what the series changes. A route has a start and an end. Each is this route's own local minimum, with the reactants or the products side by side, and their lowest form can lie well under it. Against 10 measured activation energies of H₂'s reaction with dangling bonds and of the H's loss, with zero-point terms, HSE06 was 0.35 eV off on average (16% of their size). That missed our marks, but beat predicting no change between like cases. The others' mean misses were: HISS 0.36 eV (17%), r²SCAN 0.39 eV (18%). At the Si and Ge of a channel, its barriers counted from H₂ in the gas were on average 0.33 eV too low (21%), and its energies to free an H atom 0.48 eV too high (18%). Some of the measured barriers count from H₂ dissolved in the oxide, which could move that first error by 0.1 eV (6%) either way. Those are all in Si, SiGe, SiC or SiO₂, and no other material's, passivant's or step's energy was checked. For SiO₂ on Si₃N₄, the HSE06 barrier for holes from amorphous Si₃N₄ into amorphous SiO₂, as a mean over its interfaces, is 0.28 eV (11%) under one laboratory's measurement. At the nitride's K centre (a dangling bond on Si with three N behind it), HSE06 had the neutral's spin on that Si, as measured, at 6 of 6 sites, and the measured negative U at 2 of 6 sites (with no value at 1). The mean of its two levels was 1.22 eV too low (27% of the gap). This is no independent check. "}], "members": [{"member": "no added charge", "note": "It breaks N78–H265. It forms N21–H265.", "HSE06": 2.09, "HISS": 2.27, "r²SCAN": 2.08, "RPBE": 1.95}, {"member": "+1", "note": "It breaks N78–H265. It forms N21–H265. In HSE06 an atom over 5 Å away moves by over 0.4 Å between the ends, so the energies may include a change in the stack itself. In r²SCAN another route's end, with the products placed otherwise, lies 0.11 eV under this one's, so the barrier from there is that much higher.", "HSE06": 2.1, "r²SCAN": 2.41}], "agreement": {"margin": 0.05, "all methods": {"on_each_member's_sign": {"agree": 2, "disagree": 0}, "on_each_pair's_order": {"agree": 0, "disagree": 0, "too_close_to_tell": 1}}, "r²SCAN against HSE06": {"on_each_member's_sign": {"agree": 2, "disagree": 0}, "on_each_pair's_order": {"agree": 0, "disagree": 0, "too_close_to_tell": 1}, "mean_difference": 0.15, "mean_absolute_difference_as_percent_of_the_mean_size": 7.6, "mean_absolute_difference_in_changes_between_members_as_percent_of_their_mean_size": null}}}]}